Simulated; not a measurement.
{"formula": "Sr4GeTe5", "space_group": "I4", "property": "lattice thermal conductivity", "of": {"temperature_K": 300}, "method": {"name": "the phonons' Boltzmann equation with three-phonon, four-phonon and isotope scattering, and wave-like tunnelling between branches, on forces from r²SCAN+rVV10", "program": "The DFT code, phono3py 4.13 and FourPhonon 1.3, with our own scripts for the force constants", "known_error": "In our tests near 300 K, some in PBEsol, crystals that were too anharmonic for this method or had imaginary modes came out at 0.3 to 4 times the measured value."}, "notes": ["The crystal is taken as perfectly ordered, and any mixing of its elements on one kind of site, as in a solid solution, would usually lower the conductivity, and greatly if their masses differ widely.", "An element's sites are numbered in the order in which the structure lists them.", "Wavevectors q are in the reciprocal axes of the conventional cell.", "The values leave out spin–orbit coupling.", "The remaining notes are on the crystal's structure and ground state.", "The gap in r²SCAN+rVV10 is typically 20 to 30% too narrow, by our tests.", "With spin–orbit coupling a gap in r²SCAN+rVV10 is usually too narrow, so it needn't be nearer the real one than the gap without."], "caution": "Some of these results are doubtful; see the notes after them.", "values": {"conductivity_W_per_m_K": null}, "structure": {"cell": {"a": 10.361, "c": 6.616}, "sites": [["Sr", "8c", 0.0971, 0.301, 0], ["Ge", "2a", 0, 0, 0.4568], ["Te", "2a", 0, 0, 0.0395], ["Te", "8c", 0.0957, 0.2864, 0.4991]], "relaxed_in": "r²SCAN+rVV10", "starting_structure": "a calculated one from the Alexandria database"}, "ground_state": {"method": "r²SCAN+rVV10", "program": "dft", "energy_above_hull_meV_per_atom": 57, "magnetic_order": "none"}, "notes_on_the_results": {"notes": ["The conductivity isn't settled, since at 300 K the calculated widths of its phonons are on average 18.6% of their frequencies, counting none as over 100%, and we trust this perturbation theory only up to 8%. Without four-phonon scattering, whose calculated rates are unsure once they are so high, the mean width would be 8.5%. The fitted force constants give no imaginary phonon.", "The solution itself came to 0.77 W/(m K), as a mean over directions. That and the figures below may be far off, and count as no values. In our tests, crystals that were too anharmonic mostly came out at 0.4 to 0.9 times their measured conductivities, but CuI at 4 times. The force constants were fitted to the forces in 142 randomly displaced supercells, with Born charges found by perturbation theory with r²SCAN.", "By direction, the solution came to 0.75 W/(m K) in the plane of a and b, and 0.82 along c.", "The heat capacity is 1.14 MJ/(m³ K). In displacements as large as classical thermal motion's, the cubic forces are 21% of the harmonic ones. The strongest bonds set that figure, which says little of a loosely held atom. Over all the modes, most of which carry little heat, the phonons' widths are on average 18.6% of their frequencies, and would be 8.5% without four-phonon scattering. Four-phonon collisions make 36% of the scattering of those that carry the heat.", "Half of the heat is carried by phonons below 60 cm⁻¹, and nine tenths below 120, in a spectrum that reaches 175. Half is carried by free paths of over 2.6 nm, in modes that hold 3.2% of the heat capacity. Half is carried by phonons that are faster than 1.6 km/s, and half by those that live longer than 2.0 ps. These medians follow whichever modes still carry the heat, so more scattering can raise them.", "By frequency, in steps of 20 cm⁻¹ from zero, the shares of the heat are 24, 19, 6, 20, 10, 10 and 6%, with 4% above 140. By branch, counted from the lowest at each wavevector, the first 6 carry 22, 12, 10, 0, 1 and 4%, and the other 24 together 51%.", "These are the 8 modes with the largest shares of the heat on this mesh of 882 wavevectors, each with its number of equivalent wavevectors, its frequency, speed and lifetime, and their joint share: branch 1 at q = (1/7, 0, 0), ×4, 8 cm⁻¹, 1.6 km/s, 97 ps, 4.7%; branch 3 at q = (1/7, 0, 1/9), ×8, 25 cm⁻¹, 3.3 km/s, 9.1 ps, 3.6%; branch 2 at q = (1/7, 0, 0), ×4, 10 cm⁻¹, 2.9 km/s, 17 ps, 2.5%; branch 3 at q = (0, 0, 1/9), ×2, 22 cm⁻¹, 3.8 km/s, 14 ps, 2.3%; branch 1 at q = (1/7, 0, 1/9), ×8, 13 cm⁻¹, 2.3 km/s, 12 ps, 2.2%; branch 1 at q = (1/7, 1/7, 0), ×4, 11 cm⁻¹, 1.6 km/s, 52 ps, 2.2%; branch 3 at q = (1/7, 0, 0), ×4, 19 cm⁻¹, 4.2 km/s, 5.8 ps, 1.8%; branch 2 at q = (0, 0, 1/9), ×2, 9 cm⁻¹, 1.6 km/s, 51 ps, 1.5%. The modes nearest Γ also stand for the longer waves that the mesh misses, so their shares, and those of the lowest frequencies, depend on the mesh. The four-phonon rates are sampled at random, so the lifetime and share of a mode that is scattered mostly that way can be far off.", "It would be 66% higher without four-phonon scattering, the same with one isotope of each element, and 1% lower by relaxation times, which treat every collision as resisting the flow. Tunnelling between modes gives 36% of it, or 0.28 W/(m K), which is left out of the shares of the heat above. Our own correction for the longest sound waves, which phono3py's mesh samples poorly, gives 7% of the conductivity. In grains of 100 nm, whose walls scatter every phonon, it is 0.70 W/(m K), or 91% as much. That includes 0.28 W/(m K) of tunnelling, which was calculated again with the walls' scattering added to the modes' widths. Of the heat in those grains, tunnelling aside, half is carried below 66 cm⁻¹ and nine tenths below 123, and the lowest three branches carry 36%. With tunnelling, the conductivity within such a grain is 0.68 W/(m K) along a, 0.68 along b and 0.76 along c. Tunnelling isn't calculated again for the mean values without four-phonon scattering and with one isotope of each element, but is held at 0.28 W/(m K).", "By the fitted force constants, the lowest optical mode at Γ is 40 cm⁻¹, moving the atoms mostly perpendicular to c, with 60% of its kinetic energy on Ge and 33% on Te (29% on Te2); and the lowest mode of the waves that double the cell, at q = (1/2, 1/2, 0), is 32 cm⁻¹, moving the atoms mostly along c, with 56% of its kinetic energy on Te (56% on Te2) and 40% on Sr. Under 40 cm⁻¹ the fit can be off by tens of cm⁻¹, and can hide a weak instability. A mode can be low because its atoms are heavy, so these shares needn't show which atom is held most loosely.", "At 300 K its phonons are strongly damped. Heat then also shifts their frequencies, which is left out, and can change the value by a third or more.", "A separate calculation of its harmonic spectrum, by frozen waves, found no imaginary mode at its own wavevectors."]}, "run_times": {"this_property": ["Drawing of randomly displaced supercells: 1 s on 4 vCPUs (Intel Xeon).", "r²SCAN+rVV10 single point, 14 runs (30 atoms, 4 k-points): 18 to 24 s each on 4 vCPUs (Intel Xeon), summing to 5.1 min.", "r²SCAN+rVV10 single point, 132 runs: from 7 s (30 atoms, 6 k-points) to 34 s (50 atoms, 12 k-points) on 16 vCPUs (AMD EPYC), summing to 30 min.", "r²SCAN DFPT permittivity and Born charges with their ground state (10 atoms, 45 k-points, 6×6×6 k-mesh for the density and further k-points of its own for the field's response): 51 s on 16 vCPUs (AMD EPYC).", "phono3py and FourPhonon, phonon Boltzmann transport with three-phonon scattering and randomly sampled four-phonon processes, after a fit of force constants to given forces (10 atoms, 882 three-phonon q-points): 4.0 min on 16 vCPUs (AMD EPYC).", "Together these used 9.5 vCPU-hours."]}}